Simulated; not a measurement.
{"formula": "VFeRuAl", "space_group": "F-43m", "property": "phonon spectrum", "method": {"name": "harmonic phonons by finite displacements in r²SCAN", "program": "The DFT code for the forces and phonopy 4.13 for the interpolation, with our own scripts for the force constants and sums", "known_error": "In our tests on crystals that r²SCAN makes metals without moments, the entropy at 298 K was typically 2% from the measured one and at worst 13% too low (13 crystals), the highest optical frequency at Γ, without any longitudinal shift, typically 4% and at worst 14% (14), and the zone's boundary wasn't tested."}, "notes": ["The force constants are from frozen waves at 6 distinct wavevectors, on a superlattice that is at least 11 Å across.", "The electrons are smeared by 0.15 eV, which weakens any anomaly that comes from the Fermi surface.", "The sums over the modes are given whether or not the crystal survives to each temperature, and leave out anharmonicity, thermal expansion and the electrons' part.", "The k-points can move a metal's low modes far: in our tests a denser mesh raised one by half in one metal, and made a large imaginary one real in another.", "An instability that the Fermi surface causes between the calculated wavevectors could be missed, as could a weak one to a uniform strain.", "The Debye temperature is that of a Debye spectrum with the same mean frequency, and can lie far from the usual one, which rests on the sound waves.", "The dispersion's lines are in the reciprocal axes of the conventional cell, and run from Γ up to the wave that doubles the primitive cell. A point with * is interpolated, which is least sure for the lowest branches, and can make a real mode imaginary.", "The remaining notes are on the crystal's structure and ground state.", "r²SCAN puts the magnetic metals Cr, Fe and Co too low in energy beside many of their compounds, so one that has been made can seem unstable, most of all where that element is among its competing phases."], "caution": "Some of these results are doubtful; see the notes after them.", "structure": {"cell": {"a": 5.827}, "sites": [["V", "4a", 0, 0, 0], ["Fe", "4c", 0.25, 0.25, 0.25], ["Ru", "4d", 0.75, 0.75, 0.75], ["Al", "4b", 0.5, 0.5, 0.5]], "relaxed_in": "r²SCAN", "starting_structure": "a calculated one from the Open Quantum Materials Database"}, "values": {"has_imaginary_modes": false, "highest_frequency_cm-1": 430, "optical_frequencies_at_gamma_cm-1": [229, 229, 229, 289, 289, 289, 367, 367, 367], "frequencies_at_zone_boundary_cm-1": {"L": [169, 169, 221, 221, 222, 244, 244, 273, 320, 367, 372, 372], "X": [177, 177, 206, 215, 215, 232, 232, 251, 280, 378, 378, 419]}, "dispersion_cm-1": {"(ζ, 0, 0)": {"ζ = 0": [0, 0, 0, 229, 229, 229, 289, 289, 289, 367, 367, 367], "ζ = 1/4*": [61, 61, 109, 232, 232, 271, 276, 276, 284, 371, 371, 376], "ζ = 1/2": [116, 116, 188, 236, 236, 247, 247, 265, 289, 376, 376, 415], "ζ = 3/4*": [159, 159, 220, 222, 222, 236, 236, 252, 271, 377, 377, 430], "ζ = 1": [177, 177, 206, 215, 215, 232, 232, 251, 280, 378, 378, 419]}, "(ζ, ζ, 0)": {"ζ = 0": [0, 0, 0, 229, 229, 229, 289, 289, 289, 367, 367, 367], "ζ = 1/4*": [84, 93, 140, 235, 243, 262, 267, 280, 291, 370, 371, 378], "ζ = 1/2": [145, 148, 219, 228, 232, 238, 254, 262, 314, 368, 374, 381], "ζ = 3/4*": [178, 179, 204, 218, 227, 233, 242, 263, 282, 371, 382, 401], "ζ = 1": [177, 177, 206, 215, 215, 232, 232, 251, 280, 378, 378, 419]}, "(ζ, ζ, ζ)": {"ζ = 0": [0, 0, 0, 229, 229, 229, 289, 289, 289, 367, 367, 367], "ζ = 1/8*": [60, 60, 87, 235, 235, 256, 279, 283, 283, 369, 369, 371], "ζ = 1/4*": [107, 107, 161, 242, 242, 261, 267, 267, 300, 372, 372, 375], "ζ = 3/8*": [146, 146, 209, 234, 234, 250, 250, 262, 319, 370, 372, 372], "ζ = 1/2": [169, 169, 221, 221, 222, 244, 244, 273, 320, 367, 372, 372]}}, "density_of_states": {"bin_width_cm-1": 25, "percent_of_modes": [0, 0, 0, 1, 2, 3, 8, 4, 12, 24, 11, 6, 3, 0, 11, 11, 2, 0]}, "mean_frequency_cm-1": 263, "mean_frequency_by_element_cm-1": {"V": 253, "Fe": 241, "Ru": 211, "Al": 345}, "debye_temperature_of_the_mean_frequency_K": 504, "widest_gap_cm-1": 47, "branch_groups": [{"branches": 9, "range_cm-1": [0, 320], "kinetic_energy_percent": {"Fe": 31, "Ru": 31, "V": 30}}, {"branches": 3, "range_cm-1": [367, 430], "kinetic_energy_percent": {"Al": 79}}], "zero_point_energy_meV_per_atom": 48.8, "vibrational_free_energy_meV_per_atom": {"50 K": 49, "100 K": 48, "200 K": 38, "298 K": 20, "600 K": -77, "1000 K": -263}, "vibrational_entropy_J_per_K_mol_atoms": {"50 K": 0.6, "100 K": 4.1, "200 K": 14.0, "298 K": 22.1, "600 K": 38.2, "1000 K": 50.7}, "isochoric_heat_capacity_J_per_K_mol_atoms": {"50 K": 1.9, "100 K": 9.4, "200 K": 18.5, "298 K": 21.7, "600 K": 24.1, "1000 K": 24.6}, "isochoric_specific_heat_at_298_K_J_per_g_K": 0.369, "mean_on_site_force_constant_N_per_m": {"V": 203, "Fe": 200, "Ru": 291, "Al": 198}, "rms_displacement_along_one_axis_at_298_K_Å": {"V": 0.056, "Fe": 0.055, "Ru": 0.049, "Al": 0.06}, "rms_displacement_along_one_axis_at_0_K_Å": {"V": 0.038, "Fe": 0.037, "Ru": 0.03, "Al": 0.044}}, "ground_state": {"method": "r²SCAN", "program": "dft", "energy_above_hull_meV_per_atom": 30, "magnetic_order": "none"}, "notes_on_the_results": {"notes": ["The zone's boundary is listed only where a wave doubles the cell. The softest mode there has 69% of its kinetic energy on Ru and 23% on V, and moves the atoms mostly across the wavevector. Ru moves furthest.", "It's calculated as a metal, without LO–TO splitting, so if the real crystal has a gap, the top of each band of modes may be too low.", "The remaining notes are on the crystal's structure and ground state.", "The ground state's bands, in r²SCAN, touch or overlap only slightly, and that functional can close a real gap."]}, "run_times": {"this_property": ["r²SCAN single point (4 atoms, 3,456 k-points): 13 s on 4 vCPUs (AMD EPYC).", "r²SCAN single point, 18 runs: from 22 s (4 atoms, 3,456 k-points) to 2.4 min (16 atoms, 864 k-points) on 16 vCPUs (AMD EPYC), summing to 20 min.", "phonopy, phonon spectrum and thermal properties from given force constants (4 atoms): 1 s on 4 vCPUs (Intel Xeon).", "phonopy, phonon density of states from given force constants (4 atoms): 2 s on 4 vCPUs (Intel Xeon).", "phonopy, phonon dispersion from given force constants (4 atoms): 1 s on 4 vCPUs (Intel Xeon).", "Together these used 5.4 vCPU-hours."]}}